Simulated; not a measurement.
{"formula": "RhIr3", "space_group": "Pm-3m", "property": "Mössbauer parameters", "of": {"nucleus": "193Ir"}, "method": {"name": "r²SCAN", "program": "dft", "known_error": "These runs use's own PAW data, which differ from the ground state's."}, "notes": ["Spin–orbit coupling is left out, which can move the gradients at and beside Ir. In our tests it moved some heavy elements' by next to nothing, and Bi's in Bi₂Se₃ by over half."], "structure": {"cell": {"a": 3.832}, "sites": [["Rh", "1a", 0, 0, 0], ["Ir", "3c", 0, 0.5, 0.5]], "relaxed_in": "r²SCAN", "starting_structure": "a calculated one from the Materials Project"}, "values": {"sites": {"Ir": {"isomer_shift_mm_per_s": 0.24, "quadrupole_splitting_mm_per_s": -0.32, "Vzz_1e21_V_per_m2": -2.05, "asymmetry": 0, "Vzz_axis": "along ⟨100⟩"}}}, "ground_state": {"method": "r²SCAN", "program": "dft", "energy_above_hull_meV_per_atom": 10, "magnetic_order": "none"}, "notes_on_the_results": {"notes": ["The parameters are for atoms at rest. Velocities are for the γ ray of 73 keV. The splitting has the sign of eQVzz, for the ground level's tabulated quadrupole moment Q of +751 mb (Stone, IAEA, INDC(NDS)-0833, 2021).", "At Ir, a coarser mesh of k-points changes the quadrupole splitting by 0.02 mm/s.", "By Löwdin's projections in the DFT code, Ir's d orbitals hold 7.85 electrons, and dxy + dx²−y² − (dxz + dyz)/2 − dz² is +0.02, with z along the axis of Vzz. These counts move charge from anions to cations, so they compare only between sites with like neighbours, and to about 0.03 electron. A positive imbalance makes Vzz more positive, but uneven p orbitals, which aren't counted, often outweigh it.", "The isomer shift is against Ir metal, from the density at the nucleus by a straight line that is fitted to the measured shifts of 7 sites. So few sites make the known error itself unsure, and five of them are complex ions, which we calculated in salts of our own choice.", "The remaining notes are on the crystal's structure and ground state.", "Another structure of this formula, one from the Materials Project in space group I4/mmm, lies 9 meV per atom below the crystal."]}, "run_times": {"this_property": ["r²SCAN single point with electric field gradients (4 atoms, 19,652 k-points): 23 s on 4 vCPUs (Intel Xeon).", "r²SCAN single point with electric field gradients on a coarser k-mesh as a check (4 atoms, 6,750 k-points): 28 s on 4 vCPUs (Intel Xeon).", "r²SCAN single point (4 atoms, 3,456 k-points): 9 s on 4 vCPUs (AMD EPYC).", "Together these used 4.0 vCPU-minutes."]}}